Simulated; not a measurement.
{"formula": "WMoSeS3", "space_group": "P3m1", "property": "large polarons", "method": {"name": "r²SCAN+rVV10, by Fröhlich's model and Feynman's solution of it, from the band masses, the Born charges and the vibrations at Γ, with the response to a field in r²SCAN", "program": "dft", "known_error": "In our tests on six simple semiconductors and halides, the electrons' coupling lay within 20% of the value that follows from measurements in five (listed by Devreese, arXiv:cond-mat/0004497) and was half of it in CuCl (whose measured phonon we took from memory), and holes, edges of d or f bands and compounds of Pb, Bi or Po weren't tested."}, "notes": ["Spin–orbit coupling is left out. Where an edge is made of the levels of W or Se, other than s levels, it can change that carrier's mass severalfold, and the other values change with the mass.", "Masses are in electron masses, at the polar phonons' energy from each band edge, and α is the Fröhlich coupling. The model leaves out short-range forces, which can trap a carrier whatever its α."], "caution": "Some of these results are doubtful; see the notes after them.", "values": {"electron_frohlich_coupling": null, "electron_polaron_binding_meV": null, "electron_polaron_mass_m_e": null, "hole_frohlich_coupling": 0.015, "hole_polaron_binding_meV": 0.6, "hole_polaron_mass_m_e": 0.88, "mean_longitudinal_polar_phonon_meV": 39}, "structure": {"cell": {"a": 3.201, "c": 25.276}, "sites": [["W", "1a", 0, 0, 0], ["W", "1b", "1/3", "2/3", 0.2461], ["Mo", "1a", 0, 0, 0.4917], ["Mo", "1b", "1/3", "2/3", 0.7455], ["Se", "1a", 0, 0, 0.6784], ["Se", "1a", 0, 0, 0.8125], ["S", "1a", 0, 0, 0.1847], ["S", "1a", 0, 0, 0.3075], ["S", "1b", "1/3", "2/3", 0.0614], ["S", "1b", "1/3", "2/3", 0.4305], ["S", "1b", "1/3", "2/3", 0.5529], ["S", "1b", "1/3", "2/3", 0.9386]], "relaxed_in": "r²SCAN+rVV10", "starting_structure": "a calculated one from the Alexandria database"}, "ground_state": {"method": "r²SCAN+rVV10", "program": "dft", "energy_above_hull_meV_per_atom": 10, "magnetic_order": "none"}, "notes_on_the_results": {"notes": ["ε∞ is 11.56 and ε₀ is 11.7, and 1/ε∞ − 1/ε₀, as a mean over directions, is 0.000869. The longitudinal polar modes that screen most lie between 37 and 47 meV.", "Electrons, at K: by our interpolation, one of their bands is flat, or curves the other way, in some direction, so no mass is given, and the model isn't applied.", "Holes, at Γ: the conductivity mass is 0.88, and α uses ⟨√m⟩² = 0.87. Summed over the polar modes, α is 0.02, and with a mean phonon of 39 meV the length √(ħ/2mω) is 10.5 Å. The polaron is bound by 0.60 meV, and its mass is 0.88. By direction and band, the masses run from about 0.64 to 2.3 or more, so one mass stands for them only roughly.", "Each band within 0.12 eV of an edge is calculated out to 0.4 Å⁻¹ from it, and interpolated smoothly between the calculated directions. The conductivity mass is from the carriers' mean squared speed in those bands, by Boltzmann's weights. Their kT is set to two fifths of the phonons' energy, so that a parabolic band's current would be carried at that energy.", "For the coupling and the range of masses, a band is taken as a parabola in each direction, which understates α and the polaron's mass where it flattens further out. Where it doesn't reach the phonons' energy, the parabola is fitted where it comes nearest to that, and is rough. In the coupling, a split-off band counts by its Boltzmann factor at 300 K, or is left out if it's over 0.04 eV away and flat in some direction. A polaron's mass is the conductivity mass times the factor that Feynman's whole solution gives for the ellipsoid that best fits its band.", "The lowest vibration at Γ, at 17 cm⁻¹, is too near zero to tell whether the crystal would distort.", "With so narrow a calculated gap, ε∞ and a light band's mass can be far off, and the polarons' values with them.", "The remaining notes are on the crystal's structure and ground state.", "At its size, the gap in r²SCAN+rVV10 is typically 20 to 40% too narrow, by our tests, and can be under half the real one."]}, "run_times": {"this_property": ["r²SCAN+rVV10 finite-difference Γ-point phonons with their ground state (12 atoms, 144 k-points): 2.0 min on 16 vCPUs (AMD EPYC).", "r²SCAN DFPT permittivity and Born charges with their ground state (12 atoms, 144 k-points, further k-points of its own for the field's response): 33 s on 16 vCPUs (AMD EPYC).", "r²SCAN+rVV10 single point with band energies, 2 runs (12 atoms, 144 k-points): 12 s (bands at 70 k-points) and 13 s (bands at 56 k-points) on 16 vCPUs (AMD EPYC).", "r²SCAN+rVV10 single point with band energies (12 atoms, 144 k-points, bands at 169 k-points): 2.4 min on 4 vCPUs (Intel Xeon).", "Together these used 57 vCPU-minutes."]}}